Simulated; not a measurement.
{"formula": "Y2RhPd", "space_group": "Fm-3m", "property": "relaxed structure and formation energy", "method": {"name": "r²SCAN", "program": "dft", "known_error": "On alloys and other crystals with few anions or none in our tests, it missed measured formation enthalpies by 0.05 eV per atom and volumes by 1.5% on average. Its competing phases and elements may have used any of our builds. Put on one zero, their energies agreed within 0.13 meV per atom in nine of ten, but about one magnetic run in fifty ended in another state."}, "notes": ["A learned potential took the relaxation's first steps, and DFT finished it. No distortion of lower symmetry was looked for, except any that an order of spins or orbitals brings, so the crystal may be unstable against one.", "The hull is built from a list of measured and predicted phases of these elements, in the same method. Most of those were relaxed by a learned potential and then loosely by DFT, which in a few left the potential's cell as it was.", "In our tests the cohesive energies of 22 transition metals missed by 0.4 eV per atom on average, and a compound carries its elements' errors in proportion.", "The states at the Fermi level are averaged over about 0.1 eV.", "The formation energy is relative to hcp Y (ferromagnetic in r²SCAN, unlike the real metal; the moments lower that metal by about 40 meV per Y atom), fcc Rh and fcc Pd (ferromagnetic in r²SCAN, unlike the real metal; the moments lower that metal by about 10 meV per Pd atom).", "The relaxed crystal is itself among the listed phases, one from the Materials Project."], "caution": "Some of these results are doubtful; see the notes after them.", "values": {"formation_energy_eV_per_atom": -0.88, "energy_above_hull_meV_per_atom": 17, "cohesive_energy_eV_per_atom": 5.33, "band_gap_eV": 0.0, "states_at_fermi_level_per_eV_per_atom": 0.51, "unenhanced_sommerfeld_coefficient_mJ_per_K2_per_mol_of_atoms": 1.2, "density_g_per_cm3": 7.78, "volume_Å3_per_atom": 20.65, "magnetic_order": "none", "dimensions_of_bonding": 3, "is_polar": false, "nearest_neighbours_Å": {"Y–Pd": 2.99, "Y–Rh": 2.99}, "neighbours": {"Y": "4 Pd at 2.99 Å, 4 Rh at 2.99 Å and 6 Y at 3.46 Å", "Rh": "8 Y at 2.99 Å and 6 Pd at 3.46 Å", "Pd": "8 Y at 2.99 Å and 6 Rh at 3.46 Å"}, "lowest_mixture_of_other_formulas": [{"formula": "YPd", "space_group": "Cmcm", "share_of_atoms": 0.5, "formation_energy_eV_per_atom": -0.921, "structure_is_from": "the Materials Project"}, {"formula": "YRh", "space_group": "Pm-3m", "share_of_atoms": 0.5, "formation_energy_eV_per_atom": -0.874, "structure_is_from": "the Materials Project"}], "energy_above_that_mixture_meV_per_atom": 17}, "structure": {"cell": {"a": 6.913}, "sites": [["Y", "8c", 0.25, 0.25, 0.25], ["Rh", "4a", 0, 0, 0], ["Pd", "4b", 0.5, 0.5, 0.5]], "relaxed_in": "r²SCAN", "before_relaxation": {"source": "a calculated one from the Alexandria database", "space_group": "Fm-3m", "cell": {"a": 6.956}, "sites": [["Y", "8c", 0.25, 0.25, 0.25], ["Rh", "4a", 0, 0, 0], ["Pd", "4b", 0.5, 0.5, 0.5]]}}, "notes_on_the_results": {"notes": ["Another structure of this formula, one from Alexandria in space group P4/mmm, lies 3 meV per atom below the crystal, which counts as a tie, and has nearly the same volume.", "No lower state came from starting with parallel or opposed spins."]}, "run_times": {"relaxation_and_ground_state": ["The learned potential PET-MAD, first guess at the structure, which DFT may not use (4 atoms): 9 s on 4 vCPUs (Intel Xeon).", "r²SCAN single point, 9 runs: from 3 s (4 atoms, 7×7×7 k-mesh, light settings) to 18 s (8 atoms, 256 k-points, spin-polarised, light settings) on 4 vCPUs (AMD EPYC), summing to 72 s.", "r²SCAN relaxation, 2 runs (4 atoms, 4 steps): 6 s (8×8×8 k-mesh) and 10 s (14×14×14 k-mesh) on 4 vCPUs (AMD EPYC).", "r²SCAN single point with band energies (4 atoms, 8×8×8 k-mesh, bands at 108 k-points): 11 s on 4 vCPUs (AMD EPYC).", "Together these used 7.2 vCPU-minutes."]}}